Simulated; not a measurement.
{"formula": "LaRhCuZn", "space_group": "R3m", "property": "Bader charges", "method": {"name": "r²SCAN, with Bader's analysis of the density", "program": "our DFT code", "known_error": "In our tests on over 100 crystals, our DFT code's and VASP's mean charges of an element differed by 0.01 e in the median, and by about 0.3 e at most, in perchlorates, where our DFT code's match a calculation with all the electrons."}, "notes": ["A Bader charge is not an oxidation state: in a salt it's usually smaller, and in an alloy it also counts how the atoms share the space.", "Our own script averages the atoms' charges, and gives any maximum of the density on a bond between two like atoms of a non-metal or metalloid to those atoms.", "Electrons between the atoms, as in an electride, count as an atom's unless the density has a maximum there."], "structure": {"cell": {"a": 4.298, "c": 14.669}, "sites": [["La", "3a", 0, 0, 0], ["Rh", "3a", 0, 0, 0.2046], ["Cu", "3a", 0, 0, 0.8025], ["Zn", "3a", 0, 0, 0.5064]], "relaxed_in": "r²SCAN", "starting_structure": "a calculated one from the Alexandria database"}, "values": {"mean_charges_e": {"La": 1.45, "Rh": -1.09, "Cu": -0.41, "Zn": 0.05}, "mean_basin_volumes_Å3": {"La": 23.0, "Rh": 22.5, "Cu": 17.0, "Zn": 15.7}}, "ground_state": {"method": "r²SCAN", "program": "our DFT code", "energy_above_hull_meV_per_atom": 66, "magnetic_order": "none"}, "run_times": {"this_property": ["Our DFT code, r²SCAN single point with Bader charges (4 atoms, 3,125 k-points): 46 s on 4 vCPUs (AMD EPYC)."]}}